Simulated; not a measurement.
{"formula": "K2AcRhO5", "space_group": "Immm", "property": "plasma frequency and Fermi velocity", "method": {"name": "r²SCAN", "program": "The DFT code and BoltzTraP2 26.3.1", "known_error": "In our tests on 28 metals, its plasma frequencies missed the measured ones by 13% in the median and were mostly too high, most of all in the magnets Fe and FeSn, at 1.7 and 2.6 times the measured."}, "notes": ["BoltzTraP2 interpolated the bands from 551 irreducible k-points. The sums over the Fermi surface are at 300 K, without spin–orbit coupling. The plasma frequency is Drude's, unscreened. All electrons are taken to have one mean free path λ, which isn't calculated. Correlations that make electrons heavier are left out.", "These are the figures of the magnetic order that is given, and can change much with that order.", "The remaining notes are on the crystal's structure and ground state.", "Without a U, r²SCAN can turn an insulating oxide or halide with moments into a metal.", "The magnetic orders were compared without spin–orbit coupling, which is strong on Rh, and can change which is lowest.", "r²SCAN can give a metal moments that are too large, or that the real one lacks, and can choose the wrong order."], "caution": "Some of these results are doubtful; see the notes after them.", "values": {"plasma_frequency_eV": 1.51, "rms_fermi_velocity_1e5_m_per_s": 3.15, "resistivity_times_mean_free_path_1e-16_ohm_m2": 69.9, "lowest_plasma_frequency_eV": 0.09, "highest_plasma_frequency_eV": 2.6, "resistivity_times_mean_free_path_along_best_axis_1e-16_ohm_m2": 23.6, "resistivity_times_mean_free_path_along_worst_axis_1e-16_ohm_m2": null}, "structure": {"cell": {"a": 3.8, "b": 5.697, "c": 12.761}, "sites": [["K", "4i", 0, 0, 0.2141], ["Rh", "2b", 0, 0.5, 0.5], ["Ac", "2d", 0.5, 0, 0.5], ["O", "2a", 0, 0, 0], ["O", "8l", 0, 0.245, 0.395]], "relaxed_in": "r²SCAN", "starting_structure": "a calculated one from the Alexandria database"}, "ground_state": {"method": "r²SCAN", "program": "dft", "energy_above_hull_meV_per_atom": 18, "magnetic_order": "antiferromagnetic"}, "notes_on_the_results": {"notes": ["The plasma frequency is 2.60 eV along a, 0.23 along b and 0.09 along c, with a root mean square of 1.51. On their own k-mesh, these sums have 0.13 states per eV and atom at the Fermi level.", "The resistivity times λ is 23.6 × 10⁻¹⁶ Ω m² along a, 2300 along b and 15000 along c, with a harmonic mean of 69.9. A product of over 999 isn't given as a value, since it is only rough, and the k-mesh's noise can make it far too low.", "A plasma frequency under 0.2 eV may be mostly the k-mesh's noise.", "Its free electrons move almost only along one direction. Such a metal often opens a gap by a Peierls distortion, which needs a larger cell or less symmetry than the relaxation allows."]}, "run_times": {"this_property": ["r²SCAN single point with band energies, 5 runs (18 atoms, 480 k-points, spin-polarised): from 68 s (bands at 221 k-points) to 2.9 min (bands at 320 k-points) on 16 vCPUs, summing to 9.4 min.", "BoltzTraP2, band interpolation and Boltzmann transport, 3 runs (18 atoms, 10 bands): from 3 s (551 irreducible k-points) to 4 s (221 irreducible k-points) on 4 vCPUs (AMD EPYC), summing to 11 s.", "Together these used 2.5 vCPU-hours."]}}